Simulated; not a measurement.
{"formula": "EuGa2Se4", "space_group": "Fddd", "property": "magnetic order and moments", "units": {"net spin moment": "μB per formula unit", "spin moment of Eu": "μB"}, "notes": ["An atom's calculated moment is the spin within a sphere whose radius is about 0.4 of its shortest bond. That isn't what is measured: in an ionic crystal it leaves out part of the ion's spin, a tenth in one test. So no difference from a measured moment is worked out.", "The measured volume is a single paper's, mostly at room temperature, and other papers' can differ from it by 1 or 2%.", "A ground state's magnetic order is among collinear orders.", "A ground state's net spin moment is of the spins alone.", "A ground state's spin moment of Eu is of the spin within an atomic sphere.", "A hybrid's magnetic order is among a few collinear orders from r²SCAN's search.", "The starting structure is a measured one from the Crystallography Open Database, with 56 atoms in the primitive cell.", "Each ground state has the lowest of a few collinear magnetic orders, which needn't be the real crystal's.", "A method without structure_from relaxed the crystal itself. Its time sums all of its runs on this crystal, with any search of magnetic orders. A method with structure_from starts from that ground state, whose runs its time leaves out, and so does one with relaxed_again_from, which then relaxes the crystal by its own method. Runs on elements and free atoms, which many crystals share, are mostly left out too. Machines differ, so like runs' times can differ severalfold. K-points are counted before symmetry."], "notes_on_several_methods": [{"methods": ["LDA", "PBE in VASP 6.6.1", "PBEsol", "optB86b-vdW", "optB88-vdW", "PBE+D3", "rev-vdW-DF2", "rVV10", "vdW-DF-cx", "vdW-DF2", "vdW-DF3-opt2"], "note": "The ground state's runs didn't search the filling of the open d or f shell, so a state of lower energy, perhaps with a gap, may have been missed."}], "caution": "Some of these results are doubtful; see the notes after them.", "calculated": {"the local density approximation": [{"method": "LDA", "program": "our DFT code", "qualified_as": {"magnetic order": "undecided"}, "values": {"magnetic order": "ferrimagnetic", "net spin moment": 0.0, "spin moment of Eu": 6.78}, "volume_above_measured_percent": -7.4, "vCPU_hours": 28, "longest_run": "Our DFT code, LDA single point with band energies (56 atoms, 4×4×4 k-mesh, bands at 50 k-points, spin-polarised): 7.2 min on 16 vCPUs (AMD EPYC)", "notes_on_the_results": {"notes": ["The density of states at the Fermi level, averaged over about 0.1 eV, is 0.15 per eV per atom. Its spin polarisation is 3%, in favour of the spin of the negative moments. It isn't a half-metal: the spin of the positive moments has a gap of 1.55 eV, but the Fermi level lies 0.30 eV above it. But LDA puts europium's filled 4f states too high, which often closes a gap, and makes what is said of the two spins unreliable."]}}], "GGAs": [{"method": "BLYP", "program": "our DFT code", "qualified_as": {"magnetic order": "undecided", "net spin moment": "in its own antiferromagnetic order"}, "values": {"magnetic order": "antiferromagnetic", "net spin moment": 0.0, "spin moment of Eu": 6.89}, "volume_above_measured_percent": 11.7, "vCPU_hours": 18, "longest_run": "Our DFT code, BLYP single point with band energies (56 atoms, 3×3×3 k-mesh, bands at 39 k-points, spin-polarised): 9.1 min on 16 vCPUs (Intel Xeon)"}, {"method": "PBE", "program": "VASP 6.6.1", "qualified_as": {"magnetic order": "undecided"}, "values": {"magnetic order": "ferrimagnetic", "net spin moment": 3.5, "spin moment of Eu": 6.84}, "volume_above_measured_percent": 3.1}, {"method": "PBE", "program": "our DFT code", "qualified_as": {"magnetic order": "undecided"}, "values": {"magnetic order": "ferrimagnetic", "net spin moment": 0.0, "spin moment of Eu": 6.86}, "volume_above_measured_percent": 3.3, "vCPU_hours": 29, "longest_run": "Our DFT code, PBE single point (112 atoms, 18 k-points, spin-polarised, light settings): 6.1 min on 16 vCPUs (Intel Xeon)", "notes_on_the_results": {"notes": ["Band gap (PBE): 0.15 eV, direct, at Γ. Both edges belong to the spin of the negative moments. But PBE puts europium's filled 4f states too high, so the real gap may be much wider."]}}, {"method": "PBEsol", "program": "our DFT code", "qualified_as": {"magnetic order": "undecided"}, "values": {"magnetic order": "ferrimagnetic", "net spin moment": 0.0, "spin moment of Eu": 6.81}, "volume_above_measured_percent": -3.7, "vCPU_hours": 25, "longest_run": "Our DFT code, PBEsol single point (112 atoms, 18 k-points, spin-polarised, light settings): 3.8 min on 16 vCPUs (Intel Xeon)", "notes_on_the_results": {"notes": ["Band gap (PBEsol): 0.07 eV, direct, at Γ. Both edges belong to the spin of the negative moments. But PBEsol puts europium's filled 4f states too high, so the real gap may be much wider."]}}, {"method": "PBEsol", "program": "VASP 6.6.1", "qualified_as": {"magnetic order": "undecided"}, "values": {"magnetic order": "ferrimagnetic", "net spin moment": 0.0, "spin moment of Eu": 6.79}, "volume_above_measured_percent": -3.7, "notes_on_the_results": {"notes": ["The density of states at the Fermi level, averaged over about 0.1 eV, is 0.18 per eV per atom. Its spin polarisation is 3%, in favour of the spin of the negative moments. It isn't a half-metal: the spin of the positive moments has a gap of 1.64 eV, but the Fermi level lies 0.29 eV above it. But PBEsol puts europium's filled 4f states too high, which often closes a gap, and makes what is said of the two spins unreliable."]}}, {"method": "revPBE", "program": "our DFT code", "qualified_as": {"magnetic order": "undecided"}, "caution": "Some of these results are doubtful; see the notes after them.", "values": {"magnetic order": "ferrimagnetic", "net spin moment": 0.0, "spin moment of Eu": 6.89}, "volume_above_measured_percent": 7.8, "vCPU_hours": 13, "longest_run": "Our DFT code, revPBE single point with band energies (56 atoms, 3×3×3 k-mesh, bands at 29 k-points, spin-polarised): 3.7 min on 16 vCPUs (Intel Xeon)"}, {"method": "RPBE", "program": "our DFT code", "qualified_as": {"magnetic order": "undecided"}, "caution": "Some of these results are doubtful; see the notes after them.", "values": {"magnetic order": "ferrimagnetic", "net spin moment": 0.0, "spin moment of Eu": 6.9}, "volume_above_measured_percent": 9.5, "vCPU_hours": 13, "longest_run": "Our DFT code, RPBE single point (112 atoms, 4 k-points, spin-polarised, light settings): 3.5 min on 16 vCPUs (Intel Xeon)"}], "GGAs with dispersion forces": [{"method": "optB86b-vdW", "program": "VASP 6.6.1", "qualified_as": {"magnetic order": "undecided"}, "values": {"magnetic order": "ferrimagnetic", "net spin moment": 0.0, "spin moment of Eu": 6.81}, "volume_above_measured_percent": -1.2, "notes_on_the_results": {"notes": ["The density of states at the Fermi level, averaged over about 0.1 eV, is 0.21 per eV per atom. Its spin polarisation is 32%, in favour of the spin of the positive moments. It isn't a half-metal: the spin of the positive moments has a gap of 1.65 eV, but the Fermi level lies 0.28 eV above it. But optB86b-vdW puts europium's filled 4f states too high, which often closes a gap, and makes what is said of the two spins unreliable."]}}, {"method": "optB88-vdW", "program": "VASP 6.6.1", "qualified_as": {"magnetic order": "undecided"}, "values": {"magnetic order": "ferrimagnetic", "net spin moment": 0.0, "spin moment of Eu": 6.83}, "volume_above_measured_percent": 1.3, "notes_on_the_results": {"notes": ["The density of states at the Fermi level, averaged over about 0.1 eV, is 0.18 per eV per atom. Its spin polarisation is 1%, in favour of the spin of the positive moments. It isn't a half-metal: the spin of the positive moments has a gap of 1.64 eV, but the Fermi level lies 0.28 eV above it. But optB88-vdW puts europium's filled 4f states too high, which often closes a gap, and makes what is said of the two spins unreliable."]}}, {"method": "PBE+D3", "program": "our DFT code", "qualified_as": {"magnetic order": "undecided"}, "caution": "Some of these results are doubtful; see the notes after them.", "values": {"magnetic order": "ferrimagnetic", "net spin moment": 0.0, "spin moment of Eu": 6.83}, "volume_above_measured_percent": -2.4, "vCPU_hours": 29, "longest_run": "Our DFT code, PBE+D3 single point with band energies (56 atoms, 4×4×4 k-mesh, bands at 12 k-points, spin-polarised): 6.5 min on 16 vCPUs (Intel Xeon)", "notes_on_the_results": {"notes": ["Band gap (PBE+D3): 0.09 eV, direct, at Γ. Both edges belong to the spin of the negative moments. But PBE puts europium's filled 4f states too high, so the real gap may be much wider."]}}, {"method": "rev-vdW-DF2", "program": "VASP 6.6.1", "qualified_as": {"magnetic order": "undecided", "net spin moment": "in its own antiferromagnetic order"}, "caution": "Some of these results are doubtful; see the notes after them.", "values": {"magnetic order": "antiferromagnetic", "net spin moment": 0.0, "spin moment of Eu": 6.81}, "volume_above_measured_percent": -0.7}, {"method": "revPBE+D3", "program": "our DFT code", "qualified_as": {"magnetic order": "undecided"}, "caution": "Some of these results are doubtful; see the notes after them.", "values": {"magnetic order": "ferrimagnetic", "net spin moment": 0.0, "spin moment of Eu": 6.83}, "volume_above_measured_percent": -3.8, "vCPU_hours": 27, "longest_run": "Our DFT code, revPBE+D3 single point with band energies (56 atoms, 3×3×3 k-mesh, bands at 48 k-points, spin-polarised): 8.2 min on 16 vCPUs (Intel Xeon)"}, {"method": "rVV10", "program": "VASP 6.6.1", "qualified_as": {"magnetic order": "undecided", "net spin moment": "in its own antiferromagnetic order"}, "values": {"magnetic order": "antiferromagnetic", "net spin moment": 0.0, "spin moment of Eu": 6.79}, "volume_above_measured_percent": 2.9}, {"method": "vdW-DF-cx", "program": "VASP 6.6.1", "qualified_as": {"magnetic order": "undecided"}, "values": {"magnetic order": "ferrimagnetic", "net spin moment": 0.0, "spin moment of Eu": 6.8}, "volume_above_measured_percent": -2.9, "notes_on_the_results": {"notes": ["The density of states at the Fermi level, averaged over about 0.1 eV, is 0.17 per eV per atom. Its spin polarisation is 1%, in favour of the spin of the positive moments. It isn't a half-metal: the spin of the positive moments has a gap of 1.62 eV, but the Fermi level lies 0.29 eV above it. But vdW-DF-cx puts europium's filled 4f states too high, which often closes a gap, and makes what is said of the two spins unreliable."]}}, {"method": "vdW-DF2", "program": "VASP 6.6.1", "qualified_as": {"magnetic order": "undecided"}, "caution": "Some of these results are doubtful; see the notes after them.", "values": {"magnetic order": "ferrimagnetic", "net spin moment": 0.0, "spin moment of Eu": 6.85}, "volume_above_measured_percent": 11.7, "notes_on_the_results": {"notes": ["The density of states at the Fermi level, averaged over about 0.1 eV, is 0.22 per eV per atom. Its spin polarisation is 1%, in favour of the spin of the negative moments. It isn't a half-metal: the spin of the positive moments has a gap of 1.48 eV, but the Fermi level lies 0.25 eV above it. But vdW-DF2 puts europium's filled 4f states too high, which often closes a gap, and makes what is said of the two spins unreliable."]}}, {"method": "vdW-DF3-opt2", "program": "VASP 6.6.1", "qualified_as": {"magnetic order": "undecided"}, "values": {"magnetic order": "ferrimagnetic", "net spin moment": 0.0, "spin moment of Eu": 6.8}, "volume_above_measured_percent": -1.4, "notes_on_the_results": {"notes": ["The density of states at the Fermi level, averaged over about 0.1 eV, is 0.22 per eV per atom. Its spin polarisation is 17%, in favour of the spin of the positive moments. It isn't a half-metal: the spin of the positive moments has a gap of 1.61 eV, but the Fermi level lies 0.27 eV above it. But vdW-DF3-opt2 puts europium's filled 4f states too high, which often closes a gap, and makes what is said of the two spins unreliable."]}}], "meta-GGAs": [{"method": "r²SCAN", "program": "our DFT code", "qualified_as": {"magnetic order": "undecided"}, "values": {"magnetic order": "ferrimagnetic", "net spin moment": 0.0, "spin moment of Eu": 6.91}, "volume_above_measured_percent": 1.3, "vCPU_hours": 20, "longest_run": "Our DFT code, r²SCAN single point with band energies (56 atoms, 3×3×3 k-mesh, bands at 48 k-points, spin-polarised): 6.8 min on 16 vCPUs (Intel Xeon)", "notes_on_the_results": {"notes": ["Band gap (r²SCAN): 0.37 eV, direct, at Γ. Both edges belong to the spin of the negative moments. But r²SCAN puts europium's filled 4f states too high, so the real gap may be much wider."]}}, {"method": "r²SCAN", "program": "VASP 6.6.1", "qualified_as": {"magnetic order": "undecided"}, "values": {"magnetic order": "ferrimagnetic", "net spin moment": 0.0, "spin moment of Eu": 6.89}, "volume_above_measured_percent": 0.9, "notes_on_the_results": {"notes": ["Band gap (r²SCAN): 0.24 eV, direct, at Γ. Both edges belong to the spin of the negative moments. But r²SCAN puts europium's filled 4f states too high, so the real gap may be much wider."]}}, {"method": "r²SCAN+D3", "program": "our DFT code", "qualified_as": {"magnetic order": "undecided"}, "values": {"magnetic order": "ferrimagnetic", "net spin moment": 0.0, "spin moment of Eu": 6.9}, "volume_above_measured_percent": -1.1, "vCPU_hours": 17, "longest_run": "Our DFT code, r²SCAN+D3 single point with band energies (56 atoms, 3×3×3 k-mesh, bands at 33 k-points, spin-polarised): 6.3 min on 16 vCPUs (Intel Xeon)", "notes_on_the_results": {"notes": ["Band gap (r²SCAN+D3): 0.33 eV, direct, at Γ. Both edges belong to the spin of the negative moments. But r²SCAN puts europium's filled 4f states too high, so the real gap may be much wider."]}}, {"method": "r²SCAN+D4", "program": "our DFT code", "qualified_as": {"magnetic order": "undecided"}, "values": {"magnetic order": "ferrimagnetic", "net spin moment": 0.0, "spin moment of Eu": 6.9}, "volume_above_measured_percent": -0.6, "vCPU_hours": 22, "longest_run": "Our DFT code, r²SCAN+D4 single point with band energies (56 atoms, 3×3×3 k-mesh, bands at 48 k-points, spin-polarised): 6.7 min on 16 vCPUs (Intel Xeon)", "notes_on_the_results": {"notes": ["Band gap (r²SCAN+D4): 0.34 eV, direct, at Γ. Both edges belong to the spin of the negative moments. But r²SCAN puts europium's filled 4f states too high, so the real gap may be much wider."]}}, {"method": "r²SCAN+rVV10", "program": "our DFT code", "qualified_as": {"magnetic order": "undecided"}, "values": {"magnetic order": "ferrimagnetic", "net spin moment": 0.0, "spin moment of Eu": 6.9}, "volume_above_measured_percent": -1.2, "vCPU_hours": 20, "longest_run": "Our DFT code, r²SCAN+rVV10 single point (56 atoms, 3×3×3 k-mesh, spin-polarised): 4.4 min on 16 vCPUs (Intel Xeon)", "notes_on_the_results": {"notes": ["Band gap (r²SCAN+rVV10): 0.28 eV, direct, at Γ. Both edges belong to the spin of the negative moments. But r²SCAN puts europium's filled 4f states too high, so the real gap may be much wider."]}}], "hybrid functionals": [{"method": "B3LYP", "program": "our DFT code", "qualified_as": {"magnetic order": "undecided"}, "values": {"magnetic order": "ferrimagnetic", "net spin moment": 0.0, "spin moment of Eu": 6.96}, "volume_above_measured_percent": 9.3, "vCPU_hours": 59, "longest_run": "Our DFT code, B3LYP single point (56 atoms, 3 k-points, spin-polarised): 20 min on 32 vCPUs (Intel Xeon)"}, {"method": "HSE06", "program": "our DFT code", "qualified_as": {"magnetic order": "undecided"}, "values": {"magnetic order": "ferrimagnetic", "net spin moment": 0.0, "spin moment of Eu": 6.95}, "volume_above_measured_percent": 3.0, "vCPU_hours": 94, "longest_run": "Our DFT code, HSE06 relaxation (56 atoms, 3 k-points, spin-polarised, 4 steps): 51 min on 32 vCPUs (Intel Xeon)"}, {"method": "HSE06+D3", "program": "our DFT code", "qualified_as": {"magnetic order": "undecided"}, "values": {"magnetic order": "ferrimagnetic", "net spin moment": 0.0, "spin moment of Eu": 6.93}, "volume_above_measured_percent": -3.8, "vCPU_hours": 125, "longest_run": "Our DFT code, HSE06+D3 relaxation (56 atoms, 3 k-points, spin-polarised, 5 steps): 71 min on 32 vCPUs (Intel Xeon)"}, {"method": "HSEsol", "program": "our DFT code", "qualified_as": {"magnetic order": "undecided"}, "values": {"magnetic order": "ferrimagnetic", "net spin moment": 0.0, "spin moment of Eu": 6.94}, "volume_above_measured_percent": -1.6, "vCPU_hours": 164, "longest_run": "Our DFT code, HSEsol relaxation (56 atoms, 3 k-points, spin-polarised, 5 steps): 88 min on 32 vCPUs (Intel Xeon)"}, {"method": "PBE0", "program": "our DFT code", "qualified_as": {"magnetic order": "undecided"}, "values": {"magnetic order": "ferrimagnetic", "net spin moment": 0.0, "spin moment of Eu": 6.95}, "volume_above_measured_percent": 2.8, "vCPU_hours": 57, "longest_run": "Our DFT code, PBE0 single point (56 atoms, 3 k-points, spin-polarised): 23 min on 32 vCPUs (Intel Xeon)"}, {"method": "r²SCAN0", "program": "our DFT code", "qualified_as": {"magnetic order": "undecided"}, "values": {"magnetic order": "ferrimagnetic", "net spin moment": 0.0, "spin moment of Eu": 6.97}, "volume_above_measured_percent": 1.7, "vCPU_hours": 61, "longest_run": "Our DFT code, r²SCAN0 single point (56 atoms, 3 k-points, spin-polarised): 26 min on 32 vCPUs (Intel Xeon)"}, {"method": "r²SCANh", "program": "our DFT code", "qualified_as": {"magnetic order": "undecided"}, "values": {"magnetic order": "ferrimagnetic", "net spin moment": 0.0, "spin moment of Eu": 6.95}, "volume_above_measured_percent": 1.6, "vCPU_hours": 50, "longest_run": "Our DFT code, r²SCANh single point (56 atoms, 3 k-points, spin-polarised): 24 min on 32 vCPUs (AMD EPYC)"}]}, "without_a_value": [{"methods": ["SCAN in VASP"], "why": "Our set-up doesn't run it."}, {"methods": ["AM05 in VASP", "BEEF-vdW in VASP", "LAK in VASP", "r²SCAN in ABINIT"], "why": "It gave no result. It was stopped before it finished."}, {"methods": ["revTPSS in VASP"], "why": "Our set-up doesn't run it."}, {"methods": ["MS2 in VASP"], "why": "Our set-up doesn't run it."}, {"methods": ["r²SCAN-L in VASP"], "why": "Our set-up doesn't run it."}, {"methods": ["OFR2 in VASP"], "why": "Our set-up doesn't run it."}, {"methods": ["linear response for U and V", "linear response for U and V in r²SCAN"], "why": "Our set-up doesn't run it: Linear response is set up here to give a U to the d shells of Sc to Cu, Y to Ag and Hf to Au, and this crystal has none of those."}], "notes_on_the_results": {"notes_on_several_methods": [{"methods": ["PBE in our DFT code", "revPBE", "RPBE", "PBE+D3", "rev-vdW-DF2", "revPBE+D3", "vdW-DF2"], "note": "The order that is lowest in the list has no final run to set against this one, so the pattern of the opposed spins is in doubt."}]}}